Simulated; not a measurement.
{"formula": "Mg6CdZnO8", "space_group": "P4/mmm", "property": "lattice thermal conductivity", "of": {"temperature_K": 600}, "method": {"name": "the phonons' Boltzmann equation with three-phonon, four-phonon and isotope scattering, and wave-like tunnelling between branches, on forces from r²SCAN", "program": "The DFT code, phono3py 4.13 and FourPhonon 1.3, with our own scripts for the force constants", "known_error": "In our test of r²SCAN near 300 K on 7 crystals with such strongly damped phonons, it was typically a factor of 1.4 from the measured value, and mostly too low."}, "notes": ["Mg and Cd are ordered here on sites with like surroundings, over which a real sample may mix them at random. The conductivity is the ordered model's. Scattering by disorder is left out, so the disordered alloy's may be several times lower, above all where it mixes unlike masses.", "The conductivity is a mean over directions, for the perfect lattice as it is at 0 K, whether or not that survives to this temperature.", "The force constants were fitted to the forces in 68 randomly displaced supercells, with Born charges found by perturbation theory with r²SCAN.", "The strongest bonds set the cubic forces' share, which says little of a loosely held atom.", "The carriers' medians are weighted by the heat that each mode carries, and that of the free path needn't be the product of the other two. These medians follow whichever modes still carry the heat, so more scattering can raise them.", "Branches are counted from the lowest at each wavevector.", "The phonons' mesh has 405 wavevectors, and a listed mode's share of the heat is that of all its equivalent wavevectors together. The modes nearest Γ also stand for the longer waves that the mesh misses, so their shares, and those of the lowest frequencies, depend on the mesh.", "Tunnelling between branches is in the conductivity, and is left out of the shares of the heat and of the medians.", "The grains' walls are taken to scatter every phonon. The values by axis within one grain have the bulk crystal's tunnelling.", "This cell is nearly made up of copies of a smaller one, whose branches it folds together, so tunnelling's share isn't settled. In our test, on structures that a learned potential relaxed and with its forces, practically pure MgO, Si and AlN in cells of 16 to 64 atoms got 11 to 25% less conductivity than in their own cells, and up to 22% of it counted as tunnelling, against under 1%.", "An element's sites are numbered in the order in which the structure lists them.", "Wavevectors q are in the reciprocal axes of the conventional cell.", "The remaining notes are on the crystal's structure and ground state.", "The gap of an oxide of Zn, Cd, In or tetravalent Sn in r²SCAN is often half the real one."], "caution": "Some of these results are doubtful; see the notes after them.", "structure": {"cell": {"a": 4.32, "c": 8.57}, "sites": [["Mg", "1a", 0, 0, 0], ["Mg", "1b", 0, 0, 0.5], ["Mg", "4i", 0, 0.5, 0.2565], ["Cd", "1c", 0.5, 0.5, 0], ["Zn", "1d", 0.5, 0.5, 0.5], ["O", "2e", 0, 0.5, 0.5], ["O", "2f", 0, 0.5, 0], ["O", "2g", 0, 0, 0.25], ["O", "2h", 0.5, 0.5, 0.2651]], "relaxed_in": "r²SCAN", "starting_structure": "a calculated one from the Materials Project"}, "values": {"conductivity_W_per_m_K": 5.5, "conductivity_by_axis_W_per_m_K": {"a": 5.6, "b": 5.6, "c": 5.4}, "isotopically_pure_conductivity_W_per_m_K": 5.6, "conductivity_in_100_nm_grains_W_per_m_K": 3.8, "conductivity_by_axis_within_one_100_nm_grain_W_per_m_K": {"a": 3.9, "b": 3.9, "c": 3.6}, "frequency_below_which_heat_is_carried_in_100_nm_grains_cm-1": {"50%": 109, "90%": 367}, "percent_of_heat_by_the_lowest_three_branches_in_100_nm_grains": 58, "lattice_thermal_diffusivity_mm2_per_s": 1.4, "isochoric_heat_capacity_MJ_per_m3_K": 3.89, "heat_carriers": {"median_free_path_nm": 26, "median_speed_km_per_s": 4.5, "median_lifetime_ps": 6.9, "percent_of_heat_capacity_that_carries_half_the_heat": 0.31}, "frequency_below_which_heat_is_carried_cm-1": {"50%": 65, "90%": 295}, "percent_of_heat_by_frequency_cm-1": {"0 to 50": 33, "50 to 100": 31, "100 to 150": 12, "150 to 200": 4, "200 to 250": 6, "250 to 300": 4, "300 to 350": 3, "350 to 400": 2, "over 400": 4}, "percent_of_heat_by_branch": {"1": 24, "2": 37, "3": 12, "4": 2, "5": 3, "6": 1, "7 to 48": 20}, "modes_that_carry_the_most_heat": [{"branch": 1, "at": "q = (1/9, 0, 0)", "equivalent_wavevectors": 4, "frequency_cm-1": 42, "speed_km_per_s": 4.6, "lifetime_ps": 52, "percent_of_heat": 12.0}, {"branch": 2, "at": "q = (1/9, 0, 0)", "equivalent_wavevectors": 4, "frequency_cm-1": 43, "speed_km_per_s": 4.7, "lifetime_ps": 41, "percent_of_heat": 9.8}, {"branch": 2, "at": "q = (1/9, 0, 1/5)", "equivalent_wavevectors": 8, "frequency_cm-1": 56, "speed_km_per_s": 4.5, "lifetime_ps": 25, "percent_of_heat": 9.0}, {"branch": 1, "at": "q = (0, 0, 1/5)", "equivalent_wavevectors": 2, "frequency_cm-1": 39, "speed_km_per_s": 4.8, "lifetime_ps": 51, "percent_of_heat": 5.4}, {"branch": 2, "at": "q = (0, 0, 1/5)", "equivalent_wavevectors": 2, "frequency_cm-1": 39, "speed_km_per_s": 4.8, "lifetime_ps": 51, "percent_of_heat": 5.4}, {"branch": 3, "at": "q = (1/9, 0, 1/5)", "equivalent_wavevectors": 8, "frequency_cm-1": 91, "speed_km_per_s": 7.1, "lifetime_ps": 3.6, "percent_of_heat": 3.2}, {"branch": 2, "at": "q = (1/9, 1/9, 0)", "equivalent_wavevectors": 4, "frequency_cm-1": 60, "speed_km_per_s": 4.5, "lifetime_ps": 17, "percent_of_heat": 3.1}, {"branch": 3, "at": "q = (1/9, 1/9, 1/5)", "equivalent_wavevectors": 8, "frequency_cm-1": 111, "speed_km_per_s": 6.2, "lifetime_ps": 3.4, "percent_of_heat": 2.1}], "heat_capacity_weighted_anharmonic_linewidth_percent_of_frequency": 5.7, "that_linewidth_without_four_phonon_scattering_percent": 3.6, "cubic_forces_at_classical_thermal_displacements_percent_of_harmonic": 19, "four_phonon_percent_of_heat_carrying_phonons_scattering": 14, "tunnelling_percent_of_conductivity": null}, "ground_state": {"method": "r²SCAN", "program": "dft", "energy_above_hull_meV_per_atom": 79, "magnetic_order": "none"}, "notes_on_the_results": {"notes": ["The conductivity would be 18% higher without four-phonon scattering, and unchanged in the relaxation-time approximation.", "Our own correction for the longest sound waves, which phono3py's mesh samples poorly, gives 18% of the conductivity.", "Tunnelling isn't calculated again for the mean values without four-phonon scattering, with one isotope of each element and in grains, but is held at 0.96 W/(m K).", "By the fitted force constants, the lowest optical mode at Γ is 117 cm⁻¹, moving the atoms mostly perpendicular to c, with 51% of its kinetic energy on Cd and 31% on Zn; and the lowest mode of the waves that double the cell, at Z, is 82 cm⁻¹, moving the atoms mostly perpendicular to c, with 69% of its kinetic energy on Cd, 17% on Mg and 14% on O (10% on O2).", "At 600 K its phonons are strongly damped. Heat then also shifts their frequencies, which is left out, and can change the value by a third or more.", "A separate calculation of its harmonic spectrum, by frozen waves, found no imaginary mode at its own wavevectors."]}, "run_times": {"this_property": ["Drawing of randomly displaced supercells: 2 s on 4 vCPUs (Intel Xeon).", "r²SCAN single point, 32 runs: from 15 s (64 atoms, 4 k-points) to 28 s (80 atoms, 4 k-points) on 4 vCPUs (AMD EPYC), summing to 11 min.", "r²SCAN single point, 40 runs: from 9 s (64 atoms, 2×2×2 k-mesh) to 25 s (80 atoms, 2×2×2 k-mesh) on 16 vCPUs (AMD EPYC), summing to 9.1 min.", "r²SCAN DFPT permittivity and Born charges with their ground state (16 atoms, 64 k-points, further k-points of its own for the field's response): 20 s on 16 vCPUs (AMD EPYC).", "phono3py and FourPhonon, phonon Boltzmann transport with three-phonon scattering and randomly sampled four-phonon processes, after a fit of force constants to given forces (16 atoms, 405 three-phonon q-points): 2.3 min on 16 vCPUs (AMD EPYC).", "Together these used 3.9 vCPU-hours."]}}